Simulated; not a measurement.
{"formula": "Na2NiGaF7", "space_group": "Imma", "property": "electronic permittivity and Born charges", "method": {"name": "HSE06 perturbation theory, with the ions held, on the structure from r²SCAN+U (U = 2.4 eV on Ni), in its magnetic order", "program": "dft", "known_error": "In our tests of HSE06 on 15 magnetic insulators, beside four in which it gave no value or didn't finish, the electronic permittivity was typically 6% from the measured one, and no crystal's mean error was much over 10%, except in two compounds of Eu, whose values were 20 and 51% too high."}, "notes": ["The indices and the reflectance, at normal incidence, hold well below the gap and above the vibrations, and the polarisability is by Clausius and Mossotti's relation. A single permittivity is a mean over directions, and the single index and the reflectance follow from the mean electronic permittivity. The principal indices are listed lowest first, and the birefringence is their spread.", "Tensors have x along a and y in the plane of a and b, and a Born tensor is that of the atom at its site's listed position, with a row for each direction of the field. An element's sites are numbered in the structure's order.", "The structure's stability wasn't tested in HSE06.", "The remaining notes are on the crystal's structure and ground state.", "In our tests on five chlorides and bromides, the gap in r²SCAN with a U was up to 1.5 eV too narrow. We have tested no fluoride, whose gap may be several eV too narrow.", "r²SCAN+U can choose the wrong magnetic order, or give one to a crystal that really has none."], "values": {"electronic_permittivity": 2.02, "refractive_index": 1.42, "principal_refractive_indices": [1.414, 1.423, 1.429], "birefringence": 0.015, "reflectance_below_the_gap": 0.03, "electronic_polarisability_Å3_per_formula_unit": 8.17, "electronic_permittivity_tensor": [[2.04, 0, 0], [0, 2.03, 0], [0, 0, 2.0]], "born_charges_e": [{"site": "Na1", "mean": 1.11, "tensor": [[1.15, 0, 0], [0, 1.04, -0.08], [0, -0.05, 1.13]]}, {"site": "Na2", "mean": 1.13, "tensor": [[1.07, 0, -0.08], [0, 1.15, 0], [-0.12, 0, 1.16]]}, {"site": "Ni", "mean": 2.08, "tensor": [[2.13, 0, 0.06], [0, 2.08, 0], [0.02, 0, 2.04]]}, {"site": "Ga", "mean": 2.99, "tensor": [[3.01, 0, 0], [0, 3.12, 0.07], [0, 0.24, 2.86]]}, {"site": "F1", "mean": -1.05, "tensor": [[-1.58, 0, 0], [0, -0.75, 0], [0, 0, -0.82]]}, {"site": "F2", "mean": -1.02, "tensor": [[-0.84, 0, 0], [0, -0.97, 0.16], [0, 0.19, -1.26]]}, {"site": "F3", "mean": -1.05, "tensor": [[-1.02, -0.3, -0.18], [-0.32, -1.17, -0.33], [-0.2, -0.36, -0.96]]}]}, "structure": {"cell": {"a": 7.131, "b": 10.194, "c": 7.409}, "sites": [["Na", "4a", 0, 0, 0], ["Na", "4c", 0.25, 0.25, 0.25], ["Ni", "4d", 0.25, 0.25, 0.75], ["Ga", "4b", 0, 0, 0.5], ["F", "4e", 0, 0.25, 0.8609], ["F", "8h", 0, 0.0881, 0.2721], ["F", "16j", 0.196, 0.115, 0.563]], "relaxed_in": "r²SCAN+U (U = 2.4 eV on Ni)", "starting_structure": "a calculated one from the Materials Project"}, "ground_state": {"method": "r²SCAN+U", "program": "dft", "energy_above_hull_meV_per_atom": 3, "magnetic_order": "antiferromagnetic"}, "run_times": {"this_property": ["HSE06 single point (22 atoms, 2×2×2 k-mesh, spin-polarised): 28 s on 16 vCPUs (AMD EPYC).", "HSE06 DFPT permittivity and Born charges with their ground state (22 atoms, 2×2×2 k-mesh, further k-points of its own for the field's response, spin-polarised): 2.9 min on 16 vCPUs (AMD EPYC).", "Together these used 53 vCPU-minutes."]}}